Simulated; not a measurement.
{"formula": "La2Au3Zn4Ga", "space_group": "P-4m2", "property": "orbital make-up of the electronic states", "method": {"name": "r²SCAN, with Löwdin's projections of the states", "program": "our DFT code", "known_error": "In our tests on 61 crystals, our DFT code and VASP agreed within 0.05 eV on a centre and 1 point on a share nine times in ten, but another choice of orbitals often changes a share by 10 to 60% of itself, and typically moves a centre by 0.1 eV, or by 0.3 for an early metal's d and 0.7 for a metal's p."}, "notes": ["Our DFT code projects the states on free atoms' orbitals, made orthogonal by Löwdin's method, and our own script averages over energy, so counts and shares are approximate.", "A shell's centre is the mean energy of the middle 80% of its filled states, over all its element's atoms, and its marks are the means around their 10% and 90% points. Its count includes its share of the bonds, so a formally empty shell has one too.", "In our tests against measurement (in arXiv:1505.05245 and arXiv:2007.11150), r²SCAN put the d states of Zn and Cd 1.6 to 3.2 eV too high.", "Energies are from the Fermi level, and states are counted down to −12 eV, or −17 for La 5d, Zn 3d, Ga 4s and Ga 4p. A shell may have gaps between its marks, so its centre is a mean and needn't be a level. Weight in a distant band can pull a mark far out, and the centre too.", "Densities of states are of both spins, and are converged to about 5%, except beside narrow peaks and in dips. Those at the Fermi level are averaged over about 0.1 eV, so beside a steep edge they take in its tail.", "The d shell of La is wide enough to take in part of the neighbours' states, so its weight in the filled states and at the Fermi level can be too high.", "The f shell of La is empty in the free atom, so its count is mixed in from other states, and its weight in the filled states and at the Fermi level depends much on the projection.", "These states are calculated without spin–orbit coupling, which would split Au 5d."], "caution": "Some of these results are doubtful; see the notes after them.", "structure": {"cell": {"a": 4.339, "c": 10.861}, "sites": [["La", "2g", 0, 0.5, 0.2463], ["Au", "1a", 0, 0, 0], ["Au", "2g", 0, 0.5, 0.6348], ["Zn", "1c", 0.5, 0.5, 0.5], ["Zn", "1d", 0, 0, 0.5], ["Zn", "2g", 0, 0.5, 0.8704], ["Ga", "1b", 0.5, 0.5, 0]], "relaxed_in": "r²SCAN", "starting_structure": "a calculated one from the Alexandria database"}, "values": {"filled_shells": {"La 5d": {"electrons_per_atom": 2.4, "centre_eV": -2.39, "lower_mark_eV": -6.5, "upper_mark_eV": -0.2}, "La 4f": {"electrons_per_atom": 0.2, "centre_eV": -1.79, "lower_mark_eV": -5.5, "upper_mark_eV": -0.1}, "Au 5d": {"electrons_per_atom": 9.7, "centre_eV": -4.98, "lower_mark_eV": -6.5, "upper_mark_eV": -4.0}, "Zn 3d": {"electrons_per_atom": 10.0, "centre_eV": -7.46, "lower_mark_eV": -7.7, "upper_mark_eV": -6.6}, "Ga 4s": {"electrons_per_atom": 1.5, "centre_eV": -6.24, "lower_mark_eV": -8.9, "upper_mark_eV": -2.0}, "Ga 4p": {"electrons_per_atom": 2.9, "centre_eV": -2.69, "lower_mark_eV": -6.8, "upper_mark_eV": -0.4}}, "states_at_the_fermi_level_per_eV_per_atom": 0.61, "mean_states_per_eV_per_atom_in_ranges_from_the_fermi_level": {"−1.5 to 0 eV": 0.44, "−0.3 to 0 eV": 0.58, "0 to 0.3 eV": 0.67, "0 to 1.5 eV": 0.48}, "shares_at_the_fermi_level_percent": {"La 5d": 41, "Ga 4p": 9, "La 4f": 4, "Au 5d": 4, "Ga 4s": 1, "Zn 3d": 1, "the rest": 41}, "states_at_the_fermi_level_per_eV_per_atom_of_its_element": {"La 5d": 1.25, "La 4f": 0.13, "Au 5d": 0.081, "Zn 3d": 0.01, "Ga 4s": 0.048, "Ga 4p": 0.54}}, "ground_state": {"method": "r²SCAN", "program": "our DFT code", "energy_above_hull_meV_per_atom": 20, "magnetic_order": "none"}, "notes_on_the_results": {"notes": ["Within 1.5 eV of the Fermi level the density of states, per eV and atom and averaged over about 0.1 eV, is highest (0.69) at +0.25 eV. It stays above half of that from −1.38 to +1.23 eV. Within 1.5 eV of the Fermi level it is lowest (0.32) at +1.30 eV.", "The rest of the states lies in shells that aren't named, such as most elements' outer s, or in no orbital, as between the atoms. At the Fermi level it is so large that the named shells are a poor description. Most metals' empty p shells aren't projected on, so their neighbours' counts and shares take in part of that weight."]}, "run_times": {"this_property": ["Our DFT code, r²SCAN single point with density of states (10 atoms, 256 k-points, 1,350-point k-mesh for the density of states): 33 s on 16 vCPUs (AMD EPYC)."]}}